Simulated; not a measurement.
{"formula": "La3Pt4As4", "space_group": "Immm", "property": "orbital make-up of the electronic states", "method": {"name": "r²SCAN, with Löwdin's projections of the states", "program": "our DFT code", "known_error": "In our tests on 61 crystals, our DFT code and VASP agreed within 0.05 eV on a centre and 1 point on a share nine times in ten, but another choice of orbitals often changes a share by 10 to 60% of itself, and typically moves a centre by 0.1 eV, or by 0.3 for an early metal's d and 0.7 for a metal's p."}, "notes": ["Our DFT code projects the states on free atoms' orbitals, made orthogonal by Löwdin's method, and our own script averages over energy, so counts and shares are approximate.", "A shell's centre is the mean energy of the middle 80% of its filled states, over all its element's atoms, and its marks are the means around their 10% and 90% points. Its count includes its share of the bonds, so a formally empty shell has one too.", "Energies are from the Fermi level, and states are counted down to −12 eV, or −17 for La 5d, As 4s and As 4p. A shell may have gaps between its marks, so its centre is a mean and needn't be a level. Weight in a distant band can pull a mark far out, and the centre too.", "Densities of states are of both spins, and are converged to about 5%, except beside narrow peaks and in dips. Those at the Fermi level are averaged over about 0.1 eV, so beside a steep edge they take in its tail.", "The rest of the states lies in shells that aren't named, such as most elements' outer s, or in no orbital, as between the atoms. Most metals' empty p shells aren't projected on, so their neighbours' counts and shares take in part of that weight.", "The d shell of La is wide enough to take in part of the neighbours' states, so its weight in the filled states and at the Fermi level can be too high.", "The f shell of La is empty in the free atom, so its count is mixed in from other states, and its weight in the filled states and at the Fermi level depends much on the projection.", "These states are calculated without spin–orbit coupling, which would split Pt 5d."], "structure": {"cell": {"a": 4.287, "b": 4.378, "c": 25.111}, "sites": [["La", "2a", 0, 0, 0], ["La", "4j", 0.5, 0, 0.3491], ["Pt", "4i", 0, 0, 0.2545], ["Pt", "4j", 0.5, 0, 0.0949], ["As", "4i", 0, 0, 0.4481], ["As", "4j", 0.5, 0, 0.1939]], "relaxed_in": "r²SCAN", "starting_structure": "a calculated one from the Alexandria database"}, "values": {"filled_shells": {"La 5d": {"electrons_per_atom": 2.1, "centre_eV": -2.96, "lower_mark_eV": null, "upper_mark_eV": -0.4}, "La 4f": {"electrons_per_atom": 0.2, "centre_eV": -2.25, "lower_mark_eV": -5.1, "upper_mark_eV": -0.3}, "Pt 5d": {"electrons_per_atom": 8.9, "centre_eV": -3.64, "lower_mark_eV": -5.6, "upper_mark_eV": -1.5}, "As 4s": {"electrons_per_atom": 1.5, "centre_eV": -11.95, "lower_mark_eV": -12.9, "upper_mark_eV": -6.3}, "As 4p": {"electrons_per_atom": 3.6, "centre_eV": -4.21, "lower_mark_eV": -6.5, "upper_mark_eV": -1.0}}, "states_at_the_fermi_level_per_eV_per_atom": 0.34, "mean_states_per_eV_per_atom_in_ranges_from_the_fermi_level": {"−1.5 to 0 eV": 0.51, "−0.3 to 0 eV": 0.5, "0 to 0.3 eV": 0.33, "0 to 1.5 eV": 0.44}, "shares_at_the_fermi_level_percent": {"La 5d": 34, "Pt 5d": 28, "As 4p": 20, "La 4f": 5, "As 4s": 3, "the rest": 10}, "states_at_the_fermi_level_per_eV_per_atom_of_its_element": {"La 5d": 0.43, "La 4f": 0.062, "Pt 5d": 0.26, "As 4s": 0.033, "As 4p": 0.19}}, "ground_state": {"method": "r²SCAN", "program": "our DFT code", "energy_above_hull_meV_per_atom": 103, "magnetic_order": "none"}, "notes_on_the_results": {"notes": ["Part of La 5d lies far down, among the s bands, which pull its lower mark down to −8.5 eV, so that isn't given as a value.", "Within 1.5 eV of the Fermi level the density of states, per eV and atom and averaged over about 0.1 eV, is highest (0.74) at −0.45 eV. Within 1.5 eV of the Fermi level it is lowest (0.33) at +0.10 eV."]}, "run_times": {"this_property": ["Our DFT code, r²SCAN single point with density of states (11 atoms, 9×9×9 k-mesh, 16×16×16 k-mesh for the density of states): 1.9 min on 16 vCPUs (Intel Xeon)."]}}